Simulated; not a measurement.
{"formula": "Ba3SrSb2O9", "space_group": "P-1", "property": "band gap", "method": {"name": "HSE06, without phonons or spin–orbit coupling, but for the values that name the coupling", "program": "dft"}, "notes": ["The change that spin–orbit coupling makes to the gap is from HSE06 made self-consistent with it.", "Coordinates of k are in the reciprocal axes of the conventional cell."], "structure": {"cell": {"a": 6.114, "b": 6.118, "c": 15.173, "alpha": 90.17, "beta": 91.99, "gamma": 119.79}, "sites": [["Ba", "2i", 0.0115, 1.005, 0.2498], ["Ba", "2i", 0.3087, 0.6465, 0.9067], ["Ba", "2i", 0.3567, 0.6781, 0.5976], ["Sr", "1a", 0, 0, 0], ["Sr", "1b", 0, 0, 0.5], ["Sb", "2i", 0.3087, 0.6493, 0.344], ["Sb", "2i", 0.3591, 0.6874, 0.1562], ["O", "2i", 0.0542, 0.5641, 0.2346], ["O", "2i", 0.0815, 0.327, 0.3939], ["O", "2i", 0.1761, 0.8421, 0.3981], ["O", "2i", 0.1774, 0.3999, 0.0767], ["O", "2i", 0.2756, 0.908, 0.0906], ["O", "2i", 0.3131, 0.1996, 0.891], ["O", "2i", 0.4151, 0.2602, 0.5713], ["O", "2i", 0.4378, 0.486, 0.2544], ["O", "2i", 0.5151, 0.9468, 0.2612]], "relaxed_in": "r²SCAN", "starting_structure": "a measured one from the Crystallography Open Database"}, "values": {"band_gap_eV": 5.13, "gap_type": "indirect", "valence_top_at": "zone-boundary point k = (0.5, 0, −0.5)", "conduction_bottom_at": "Γ", "least_direct_gap_eV": 5.24, "least_direct_gap_at": "Γ", "band_gap_with_spin_orbit_eV": 5.13, "least_direct_gap_with_spin_orbit_eV": 5.24}, "ground_state": {"method": "r²SCAN", "program": "dft", "energy_above_hull_meV_per_atom": 0, "band_gap_eV": 4.14, "band_gap_with_spin_orbit_eV": 4.14, "magnetic_order": "none"}, "notes_on_the_results": {"on_the_method": {"known_error": "In our tests on crystals other than halides to which it gave 4 to 6 eV, HSE06 missed 14 measured band gaps by 0.4 eV on average, nearly always too narrow, and 28 edges of absorption by as much, either way."}}, "run_times": {"this_property": ["HSE06 single point with band energies, 2 runs (30 atoms): 16 s (9 k-points, bands at 1 k-point) and 42 s (12 k-points, bands at 4 k-points) on 16 vCPUs.", "HSE06+SOC single point with band energies (30 atoms, 9 k-points, bands at 1 k-point): 1.8 min on 32 vCPUs (AMD EPYC).", "Together these used 74 vCPU-minutes."]}}